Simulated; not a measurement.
{"formula": "Ag2In4Sn", "space_group": "Cm", "property": "relaxed structure and formation energy", "method": {"name": "r²SCAN", "program": "dft", "known_error": "On alloys and other crystals with few anions or none in our tests, it missed measured formation enthalpies by 0.05 eV per atom and volumes by 1.5% on average. Its competing phases and elements may have used any of our builds. Put on one zero, their energies agreed within 0.13 meV per atom in nine of ten, but about one magnetic run in fifty ended in another state."}, "notes": ["DFT took every step of the relaxation. No distortion of lower symmetry was looked for, except any that an order of spins or orbitals brings, so the crystal may be unstable against one.", "The values with spin–orbit coupling rest on a further run, with no atom moved. All the others leave it out.", "The hull is built from a list of measured and predicted phases of these elements, in the same method. Most of those were relaxed by a learned potential and then loosely by DFT, which in a few left the potential's cell as it was.", "In our tests the cohesive energies of 22 transition metals missed by 0.4 eV per atom on average, and a compound carries its elements' errors in proportion.", "The states at the Fermi level are averaged over about 0.1 eV.", "A label such as Ag1 counts that element's sites, in the structure's order.", "The formation energy is relative to fcc Ag, tetragonal In and grey Sn.", "Our list of phases has no other structure of this formula, so none was compared.", "r²SCAN puts grey tin, the reference for Sn, about 0.1 eV per atom too far below white tin, the metal (against the real difference in Mehl et al., arXiv:2010.07168). So a metal's formation energy can be about 0.1 eV too high for each Sn atom, as our fit to measured intermetallics also finds, with a wide scatter. That changes its energy above the hull only where elemental Sn is a competing phase."], "caution": "Some of these results are doubtful; see the notes after them.", "structure": {"cell": {"a": 11.501, "b": 8.643, "c": 7.678, "beta": 112.76}, "sites": [["Ag", "2a", 0, 0, 0], ["Ag", "2a", -0.033, 0, 0.3484], ["Ag", "4b", 0.094, 0.2841, -0.093], ["In", "2a", 0.1206, 0, 0.7368], ["In", "2a", 0.2103, 0, 0.3555], ["In", "2a", 0.6916, 0, 0.2216], ["In", "2a", 0.7183, 0, 0.7269], ["In", "4b", 0.3589, 0.2524, 0.0803], ["In", "4b", 0.3754, 0.2831, 0.5568], ["Sn", "2a", 0.3921, 0, 0.8221], ["Sn", "2a", 0.4803, 0, 0.3622]], "relaxed_in": "r²SCAN", "before_relaxation": {"source": "a calculated one from the Alexandria database", "space_group": "Cm", "cell": {"a": 11.458, "b": 9.099, "c": 7.23, "beta": 106.37}, "sites": [["Ag", "2a", 0, 0, 0], ["Ag", "2a", 0.0038, 0, 0.4124], ["Ag", "4b", 0.1474, 0.2536, 0.0179], ["In", "2a", 0.1875, 0, 0.7752], ["In", "2a", 0.2281, 0, 0.3182], ["In", "2a", 0.728, 0, 0.3002], ["In", "2a", 0.7363, 0, 0.8178], ["In", "4b", 0.4076, 0.2475, 0.1647], ["In", "4b", 0.4087, 0.291, 0.6481], ["Sn", "2a", 0.4707, 0, 0.8976], ["Sn", "2a", 0.5076, 0, 0.4641]]}}, "values": {"formation_energy_eV_per_atom": 0.063, "energy_above_hull_meV_per_atom": 119, "cohesive_energy_eV_per_atom": 2.59, "band_gap_eV": 0.0, "states_at_fermi_level_per_eV_per_atom": 0.41, "unenhanced_sommerfeld_coefficient_mJ_per_K2_per_mol_of_atoms": 0.96, "density_g_per_cm3": 7.49, "volume_Å3_per_atom": 25.14, "magnetic_order": "none", "formation_energy_with_spin_orbit_eV_per_atom": 0.062, "band_gap_with_spin_orbit_eV": 0.0, "states_at_fermi_level_with_spin_orbit_per_eV_per_atom": 0.4, "dimensions_of_bonding": 3, "is_polar": true, "nearest_neighbours_Å": {"Ag–In": 2.78, "Ag–Ag": 2.84, "Ag–Sn": 2.85, "In–Sn": 2.93}, "neighbours": {"Ag1": "3 Ag (1 at 2.84 and 2 at 2.88 Å) and 5 In (2 at 2.86, 2 at 2.89 and 1 at 3.10 Å)", "Ag2": "7 In at 2.78 to 2.93 Å and 1 Ag at 2.84 Å", "Ag3": "6 In (5 at 2.83 to 2.99 and 1 at 3.46 Å), 1 Sn at 2.85 Å and 1 Ag at 2.88 Å", "In1": "4 Ag (1 at 2.82, 2 at 2.85 and 1 at 2.86 Å), 1 Sn at 2.93 Å and 3 In (2 at 3.22 and 1 at 3.46 Å)", "In2": "2 Ag at 2.78 and 2.86 Å, 2 Sn at 3.09 and 3.38 Å and 3 In (2 at 3.12 and 1 at 3.46 Å)", "In3": "3 Ag (2 at 2.91 and 1 at 2.93 Å), 1 Sn at 3.02 Å and 4 In (2 at 3.22 and 2 at 3.33 Å)", "In4": "3 Ag (2 at 2.99 and 1 at 3.10 Å), 1 Sn at 3.07 Å and 4 In (2 at 3.21 and 2 at 3.34 Å)", "In5": "4 Ag (3 at 2.83 to 2.90 and 1 at 3.46 Å), 2 Sn at 3.01 and 3.07 Å and 4 In at 3.33 to 3.69 Å", "In6": "2 Ag at 2.91 and 2.94 Å, 5 In at 3.12 to 3.60 Å and 2 Sn at 3.14 and 3.33 Å", "Sn1": "2 Ag at 2.85 Å and 6 In at 2.93 to 3.38 Å", "Sn2": "7 In at 3.01 to 3.33 Å"}, "shortest_distances_of_other_pairs_Å": {"Sn–Sn": 3.87}, "lowest_mixture_of_other_formulas": [{"formula": "AgIn2", "space_group": "Fm-3m", "share_of_atoms": 0.857, "formation_energy_eV_per_atom": -0.066, "structure_is_by_analogy": true}, {"formula": "Sn", "share_of_atoms": 0.143}], "energy_above_that_mixture_meV_per_atom": 119}, "notes_on_the_results": {"notes": ["The crystal's relaxation moved far from the starting structure.", "Started from a learned potential's guess instead, DFT relaxes the crystal into another form, which isn't clearly lower.", "The AgIn₂ in the mixture lies 19 meV per atom below a measured form, which is in space group I4/mcm (COD 1509415).", "No moments survive from a start with parallel spins."]}, "run_times": {"relaxation_and_ground_state": ["The learned potential PET-MAD, first guess at the structure, which DFT may not use (14 atoms): 21 s on 4 vCPUs (Intel Xeon).", "r²SCAN single point, 4 runs (14 atoms): from 50 s (105 k-points, light settings) to 70 s (30 k-points, spin-polarised) on 4 vCPUs (Intel Xeon), summing to 3.7 min.", "r²SCAN single point, 4 runs (14 atoms): from 17 s (100 k-points, spin-polarised, light settings) to 38 s (294 k-points) on 16 vCPUs (Intel Xeon), summing to 1.8 min.", "r²SCAN relaxation, 6 runs (14 atoms): from 19 s (147 k-points, 6 steps) to 2.0 min (245 k-points, 7 steps) on 16 vCPUs, summing to 6.2 min.", "r²SCAN single point with band energies (14 atoms, 144 k-points, bands at 213 k-points): 76 s on 16 vCPUs (Intel Xeon).", "r²SCAN single point with density of states (14 atoms, 48 k-points, 384-point k-mesh for the density of states): 24 s on 16 vCPUs (Intel Xeon).", "r²SCAN+SOC single point with density of states (14 atoms, 48 k-points, 384-point k-mesh for the density of states): 2.5 min on 16 vCPUs (Intel Xeon).", "Together these used 3.5 vCPU-hours."]}}